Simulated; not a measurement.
{"formula": "ScTaN2", "space_group": "R3m", "property": "optical response and colour of a metal", "method": {"name": "r²SCAN", "program": "dft", "known_error": "In our tests on 21 metals, its reflectance near 633 nm missed the measured one by 4 percentage points in the median, but by 19 to 28 in copper, TiN and AuAl₂, and in an earlier test by 38 in VN."}, "notes": ["The spectrum is that of independent particles, without local fields or spin–orbit coupling. The free electrons' damping isn't calculated, but taken as 0.1 eV. The transitions between bands are smeared by 0.1 eV, and their lifetimes, which would smooth peaks and dips, are left out.", "A reflectance is a flat surface's at normal incidence, and the colour is that of its mirror reflection in daylight. They and ε are means over polarisations. The film is free-standing and has that mean ε, and the sunlight is AM1.5G. The sphere is far smaller than the wavelength, and a value for a range is a mean over photon energy."], "caution": "Some of these results are doubtful; see the notes after them.", "values": {"unscreened_plasma_energy_of_free_electrons_eV": null, "polarisation_of_plasmon_and_onset": "none, as they are those of the mean ε", "lowest_plasmon_eV": null, "interband_onset_eV": 0.37, "reflectance_percent": {"450 nm": 46, "550 nm": 58, "633 nm": 54, "650 nm": 53}, "permittivity_at_633_nm": {"ε1": 31, "ε2": 22}, "interband_ε2": {"0.5 eV": 2.4, "0.75 eV": 2.6, "1 eV": 2.6, "1.25 eV": 2.6, "1.5 eV": 2.7, "2 eV": 24, "3 eV": 12, "5 eV": 8.5}, "colour_CIELAB": {"L*": 80, "a*": -7, "b*": 9, "C*": 11}, "sunlight_absorbed_by_an_opaque_piece_percent": 54, "daylight_through_a_10_nm_film_percent": 14, "width_of_hyperbolic_range_eV": 0.0, "absorption_of_a_small_sphere_in_water_um2_per_um3": {"400 to 700 nm": 12, "700 to 1350 nm": 0.63}, "mean_interband_ε2_from_800_to_2500_nm": 2.6}, "structure": {"cell": {"a": 3.047, "c": 16.259}, "sites": [["Sc", "3a", 0, 0, 0], ["Ta", "3a", 0, 0, 0.1746], ["N", "3a", 0, 0, 0.4238], ["N", "3a", 0, 0, 0.5895]], "relaxed_in": "r²SCAN", "starting_structure": "a calculated one from the Alexandria database"}, "ground_state": {"method": "r²SCAN", "program": "dft", "energy_above_hull_meV_per_atom": 103, "magnetic_order": "none"}, "notes_on_the_results": {"notes": ["In this method it is a semimetal, whose few free carriers depend on how the Fermi level is smeared. Their plasma energy comes out about 0.2 eV (0.2 across c and 0.1 along c), which is too rough to count as a value, and the plasmon gets none either.", "Up to 8 eV, the mean ε₂ of the transitions between bands has local peaks of 34 at 2.2 eV and 10 at 5.3 eV. It first reaches 1 at 0.37 eV.", "At 633 nm, depending on the polarisation, it reflects 55% across c and 52% along c, a contrast of 3 points.", "Between 0.5 and 5 eV, a small sphere of it in water absorbs with its most prominent peak at 3.52 eV, where its cross-section for each volume is 39 μm² per μm³ and ε is 1.0 + 6.5i. The sphere's plasmon needs ε₁ near −3.5 and a small ε₂.", "From 2.39 eV to 2.76 eV, ε₁ is negative for one polarisation and positive for another. But to count as hyperbolic it has to be larger in size than ε₂ in both, and no such range is 0.05 eV wide. Within that stretch it comes nearest at 2.58 eV, where ε is −1.4 + 18i across c and 1.3 + 16i along c.", "The remaining notes are on the crystal's structure and ground state.", "The crystal lies 103 meV per atom above another structure of this formula, one from the Materials Project in space group P6_3/mmc.", "The ground state's bands, in r²SCAN, touch or overlap only slightly, and that functional can close a real gap."]}, "run_times": {"this_property": ["r²SCAN single point with independent-particle optics (4 atoms, 1,372 k-points, 43 bands, k·p interpolation between the k-points): 18 s on 4 vCPUs (AMD EPYC)."]}}